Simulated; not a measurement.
{"formula": "LaScGa3", "space_group": "Cmcm", "property": "optical response and colour of a metal", "method": {"name": "r²SCAN", "program": "dft", "known_error": "In our tests on 21 metals, its reflectance near 633 nm missed the measured one by 4 percentage points in the median, but by 19 to 28 in copper, TiN and AuAl₂, and in an earlier test by 38 in VN."}, "notes": ["The spectrum is that of independent particles, without local fields or spin–orbit coupling. The free electrons' damping isn't calculated, but taken as 0.1 eV. The transitions between bands are smeared by 0.1 eV, and their lifetimes, which would smooth peaks and dips, are left out.", "A reflectance is a flat surface's at normal incidence, and the colour is that of its mirror reflection in daylight. They and ε are means over polarisations. The film is free-standing and has that mean ε, and the sunlight is AM1.5G. The sphere is far smaller than the wavelength, and a value for a range is a mean over photon energy.", "r²SCAN misplaces the f levels of La, so the transitions from or to them are unreliable.", "The lowest plasmon is taken as the first energy at which ε₁ rises through zero with an ε₂ under 2, or under 5 if that zero is sharp. The strongest peak of energy loss can lie far higher. Over 8 eV ε₁ often grazes zero, so the plasmon can be many eV wide, and another zero could have counted. Its energy hasn't been tested against measurement."], "values": {"unscreened_plasma_energy_of_free_electrons_eV": 2.74, "least_unscreened_plasma_energy_over_polarisations_eV": 1.75, "polarisation_of_plasmon_and_onset": "along c", "lowest_plasmon_eV": 13.43, "interband_onset_eV": null, "reflectance_percent": {"450 nm": 45, "550 nm": 46, "633 nm": 50, "650 nm": 51}, "permittivity_at_633_nm": {"ε1": 1.3, "ε2": 17}, "interband_ε2": {"0.5 eV": 23, "0.75 eV": 37, "1 eV": 29, "1.25 eV": 21, "1.5 eV": 22, "2 eV": 16, "3 eV": 14, "5 eV": 11}, "colour_CIELAB": {"L*": 74, "a*": 2, "b*": 1, "C*": 3}, "sunlight_absorbed_by_an_opaque_piece_percent": 49, "daylight_through_a_10_nm_film_percent": 29, "width_of_hyperbolic_range_eV": 0.04, "absorption_of_a_small_sphere_in_water_um2_per_um3": {"400 to 700 nm": 15, "700 to 1350 nm": 5.6}, "mean_interband_ε2_from_800_to_2500_nm": 28}, "structure": {"cell": {"a": 4.307, "b": 25.057, "c": 4.159}, "sites": [["La", "4c", 0, 0.0772, 0.25], ["Sc", "4c", 0, 0.7956, 0.25], ["Ga", "4c", 0, 0.3739, 0.25], ["Ga", "4c", 0, 0.4748, 0.25], ["Ga", "4c", 0, 0.6834, 0.25]], "relaxed_in": "r²SCAN", "starting_structure": "a calculated one from the Alexandria database"}, "ground_state": {"method": "r²SCAN", "program": "dft", "energy_above_hull_meV_per_atom": 39, "magnetic_order": "none"}, "notes_on_the_results": {"notes": ["The free electrons' plasma energy is 2.74 eV (2.8 along a, 1.7 along b and 3.4 along c). The plasmon is given for light polarised along c, where the crystal conducts best. That polarisation's ε₁ first rises through zero at 0.56 eV, but with an ε₂ of 26 that is too damped to count as a plasmon. The lowest zero that is sharp, or has little loss, is the plasmon at 13.43 eV.", "Up to 8 eV, the mean ε₂ of the transitions between bands has a local peak of 41 at 0.8 eV. For light polarised along c, the ε₂ of the transitions between bands is already over 1 at 0.3 eV, the lowest energy that is looked at, so no onset is given. A clear window, in which it stays under 1 just above the plasmon, is looked for only where the plasmon lies under 5 eV.", "At 633 nm, by axis, ε is 5.9 + 14i along a, −2.1 + 18i along b and −0.02 + 17i along c. Depending on the polarisation, it reflects 43% along a, 54% along b and 52% along c, a contrast of 11 points.", "The absorption of a small sphere of it in water has no strong, clear peak between 0.5 and 5 eV, but rises to 49 μm² per μm³ by 5 eV. The sphere's plasmon needs ε₁ near −3.5 and a small ε₂.", "From 2.79 eV to 4.06 eV, ε₁ is negative for one polarisation and positive for another, and that is the widest of several such stretches. But to count as hyperbolic it has to be larger in size than ε₂ in both, and no such range is 0.05 eV wide. Within that stretch it comes nearest at 3.84 eV, where ε is 3.5 + 9.5i along a, 0.14 + 9.4i along b and −1.6 + 11i along c."]}, "run_times": {"this_property": ["r²SCAN single point with independent-particle optics (10 atoms, 288 k-points, 144-point k-mesh for the optics, 160 bands, k·p interpolation between the k-points): 2.4 min on 4 vCPUs (AMD EPYC)."]}}